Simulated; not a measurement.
{"formula": "Cs2NaYbBr6", "space_group": "Fm-3m", "property": "band gap", "method": {"name": "HSE06, without phonons or spin–orbit coupling", "program": "dft", "known_error": "We have no test on such magnets, and in our tests on 44 magnetic insulators of 3d metals HSE06 missed the measured gap by 0.7 eV on average."}, "notes": ["Whether the gap is direct is judged in the zone of the magnetic cell, which is twice as large as the crystal's primitive cell and folds its bands.", "Spin–orbit coupling, which is left out, splits a partly filled f shell, and may change this gap markedly.", "The remaining notes are on the crystal's structure and ground state.", "r²SCAN binds trivalent Yb too weakly, by about 0.6 eV for each Yb atom beyond its usual error, and divalent YbCl₂ by 0.4, in our tests against measurement. It also puts Yb's filled 4f levels too high, which narrows the gap of a compound of divalent Yb or closes it.", "r²SCAN+rVV10 can choose the wrong magnetic order, or give one to a crystal that really has none."], "caution": "The crystal's structure or ground state is in some doubt; see the notes after the results.", "structure": {"cell": {"a": 11.147}, "sites": [["Cs", "8c", 0.25, 0.25, 0.25], ["Na", "4a", 0, 0, 0], ["Yb", "4b", 0.5, 0.5, 0.5], ["Br", "24e", 0.2546, 0, 0]], "relaxed_in": "r²SCAN+rVV10", "starting_structure": "a guess, made by putting other elements into another crystal's structure, and relaxing or resizing it with learned potentials"}, "values": {"band_gap_eV": 2.63, "gap_type": "direct", "least_direct_gap_eV": 2.63, "band_gap_with_spin_orbit_eV": null, "sizes_of_the_largest_moments_within_atomic_spheres_μB": {"Yb": 0.98}}, "ground_state": {"method": "r²SCAN+rVV10", "program": "dft", "energy_above_hull_meV_per_atom": 0, "band_gap_eV": 0.3, "band_gap_with_spin_orbit_eV": 0.25, "magnetic_order": "antiferromagnetic"}, "notes_on_the_results": {"notes": ["HSE06 with spin–orbit coupling isn't set up here for magnets. The change that the coupling makes in r²SCAN+rVV10 would leave a gap of 2.58 eV, but what it does to this partly filled shell there needn't hold in HSE06.", "The remaining notes are on the crystal's structure and ground state.", "A distortion to a lower symmetry strains the crystal by up to 0.9%, which is averaged out in the structure that is given."]}, "run_times": {"this_property": ["HSE06 single point with band energies, 4 runs (20 atoms, 16 k-points, spin-polarised): from 4.6 min (bands at 3 k-points) to 15 min (bands at 6 k-points) on 16 vCPUs, summing to 34 min."]}}